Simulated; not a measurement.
{"formula": "Sc6IrGe2", "space_group": "P-62m", "property": "orbital make-up of the electronic states", "method": {"name": "r²SCAN, with Löwdin's projections of the states", "program": "our DFT code", "known_error": "In our tests on 61 crystals, our DFT code and VASP agreed within 0.05 eV on a centre and 1 point on a share nine times in ten, but another choice of orbitals often changes a share by 10 to 60% of itself, and typically moves a centre by 0.1 eV, or by 0.3 for an early metal's d and 0.7 for a metal's p."}, "notes": ["Our DFT code projects the states on free atoms' orbitals, made orthogonal by Löwdin's method, and our own script averages over energy, so counts and shares are approximate.", "A shell's centre is the mean energy of the middle 80% of its filled states, over all its element's atoms, and its marks are the means around their 10% and 90% points. Its count includes its share of the bonds, so a formally empty shell has one too.", "Energies are from the Fermi level, and states are counted down to −12 eV, or −17 for Sc 3d, Ge 4s and Ge 4p. A shell may have gaps between its marks, so its centre is a mean and needn't be a level. Weight in a distant band can pull a mark far out, and the centre too.", "Densities of states are of both spins, and are converged to about 5%, except beside narrow peaks and in dips. Those at the Fermi level are averaged over about 0.1 eV, so beside a steep edge they take in its tail.", "The rest of the states lies in shells that aren't named, such as most elements' outer s, or in no orbital, as between the atoms. Most metals' empty p shells aren't projected on, so their neighbours' counts and shares take in part of that weight.", "The d shell of Sc is wide enough to take in part of the neighbours' states, so its weight in the filled states and at the Fermi level can be too high.", "These states are calculated without spin–orbit coupling, which would split Ir 5d."], "caution": "The crystal's structure or ground state is in some doubt; see the notes after the results.", "structure": {"cell": {"a": 7.301, "c": 4.003}, "sites": [["Sc", "3f", 0.4052, 0, 0], ["Sc", "3g", 0.749, 0, 0.5], ["Ir", "1a", 0, 0, 0], ["Ge", "2d", "1/3", "2/3", 0.5]], "relaxed_in": "r²SCAN", "starting_structure": "a calculated one from the Open Quantum Materials Database"}, "values": {"filled_shells": {"Sc 3d": {"electrons_per_atom": 1.8, "centre_eV": -1.87, "lower_mark_eV": -4.4, "upper_mark_eV": -0.3}, "Ir 5d": {"electrons_per_atom": 8.0, "centre_eV": -3.22, "lower_mark_eV": -3.8, "upper_mark_eV": -2.5}, "Ge 4s": {"electrons_per_atom": 1.5, "centre_eV": -8.74, "lower_mark_eV": -9.3, "upper_mark_eV": -6.7}, "Ge 4p": {"electrons_per_atom": 3.5, "centre_eV": -2.5, "lower_mark_eV": -4.0, "upper_mark_eV": -1.1}}, "states_at_the_fermi_level_per_eV_per_atom": 0.66, "mean_states_per_eV_per_atom_in_ranges_from_the_fermi_level": {"−1.5 to 0 eV": 0.59, "−0.3 to 0 eV": 0.49, "0 to 0.3 eV": 1.01, "0 to 1.5 eV": 1.01}, "shares_at_the_fermi_level_percent": {"Sc 3d": 81, "Ir 5d": 4, "Ge 4p": 4, "the rest": 10}, "states_at_the_fermi_level_per_eV_per_atom_of_its_element": {"Sc 3d": 0.8, "Ir 5d": 0.26, "Ge 4s": 0.011, "Ge 4p": 0.12}}, "ground_state": {"method": "r²SCAN", "program": "our DFT code", "energy_above_hull_meV_per_atom": 53, "magnetic_order": "ferromagnetic"}, "notes_on_the_results": {"notes": ["Within 1.5 eV of the Fermi level the density of states, per eV and atom and averaged over about 0.1 eV, is highest (1.48) at +0.60 eV. It stays above half of that from +0.03 to +1.08 eV. Within 1.5 eV of the Fermi level it is lowest (0.23) at the lower end of that range.", "The remaining notes are on the crystal's structure and ground state.", "DFT often gives a metal weak moments that the real one lacks, so this one's may not be real."]}, "run_times": {"this_property": ["Our DFT code, r²SCAN single point with density of states (9 atoms, 324 k-points, 1,936-point k-mesh for the density of states, spin-polarised): 51 s on 16 vCPUs (AMD EPYC)."]}}